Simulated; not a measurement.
{"formula": "K2CoF4", "space_group": "C2/m", "property": "a calculation that gave no result", "of": {"calculation": "a core-hole calculation", "settings": {"element": "Co", "functional": "hse06"}}, "method": {"name": "a core-hole calculation in HSE06, for the crystal as relaxed in r²SCAN+U (U = 2.3 eV on Co)", "program": "dft"}, "notes": ["The remaining notes are on the crystal's structure and ground state.", "In our tests on five chlorides and bromides, the gap in r²SCAN with a U was up to 1.5 eV too narrow. We have tested no fluoride, whose gap may be several eV too narrow.", "r²SCAN+U can choose the wrong magnetic order, or give one to a crystal that really has none.", "With a U, an order of the d orbitals can distort a crystal far more than it really does."], "structure": {"cell": {"a": 5.738, "b": 5.749, "c": 7.132, "beta": 113.69}, "sites": [["K", "4i", 0.3528, 0, 0.7103], ["Co", "2a", 0, 0, 0], ["F", "4e", 0.25, 0.25, 0], ["F", "4i", 0.1527, 0, 0.3111]], "relaxed_in": "r²SCAN+U (U = 2.3 eV on Co)", "starting_structure": "a calculated one from the Materials Project"}, "ground_state": {"method": "r²SCAN+U", "program": "dft", "energy_above_hull_meV_per_atom": 0, "magnetic_order": "antiferromagnetic"}, "notes_on_the_results": {"notes": ["The electrons did not reach self-consistency.", "The remaining notes are on the crystal's structure and ground state.", "The crystal's structure is within 0.1 Å of space group I4/mmm.", "The crystal's relaxation began in space group I4/mmm with 7 atoms in the primitive cell, and didn't keep that symmetry."]}, "run_times": {"this_calculation": ["HSE06 single point (14 atoms, 24 k-points, spin-polarised): 4.4 min on 16 vCPUs (AMD EPYC).", "PBEsol+U DFPT permittivity and Born charges with their ground state (14 atoms, 48 k-points, further k-points of its own for the field's response, spin-polarised): 66 s on 16 vCPUs (AMD EPYC).", "pydefect, image-charge correction: 2 s on 4 vCPUs (AMD EPYC).", "HSE06 ΔSCF core-level binding energy from a ground state and a core-hole run, with its SCF unconverged (56 atoms, 6 k-points, spin-polarised): 19 min on 32 vCPUs (Intel Xeon).", "Together these used 12 vCPU-hours."]}}